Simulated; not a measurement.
{"series": "Rh(cod)* + O* → Rh(cyclo[CCH2CH2CHCHCH2CH2CH])* + OH* (cod is 1,5-cyclooctadiene, C8H12), on the clean faces of conductors", "what_changes": "the face", "about": "These values are gathered from the members' own records, and the series may have further members that aren't given here. A pair of members is compared in the methods that have both. The methods disagree on it if two put it in opposite orders, each by more than any stated margin, and it's otherwise too close to tell if one is within that margin. Signs are counted likewise. A percentage is null where the mean size is within the margin. Agreement between methods doesn't show that they're right.", "quantities": [{"quantity": "the reaction's energy, in eV", "methods_and_checks": ["Plane-wave PAW DFT. rev-vdW-DF2 made the structures and vibrations, from starts that learned potentials proposed, and r²SCAN+rVV10, optB88-vdW and RPBE are single points on those structures. optB88-vdW is close kin to rev-vdW-DF2, so their agreement shows little, and RPBE has no dispersion, so it binds large fragments too weakly. A star marks what is adsorbed. Each fragment is alone in its cell on a clean face, where a film that grows is crowded and rough. Energies are electronic, with no zero-point energy unless they say so. Against 9 binding energies of H, O and small molecules on Ru, Rh and Ir, derived from measurements, the mean absolute error was 0.33 eV (29% of the mean size) in rev-vdW-DF2, 0.49 (43%) in r²SCAN+rVV10, 0.33 (29%) in optB88-vdW and 0.29 (25%) in RPBE. In rev-vdW-DF2, all of them were too strong. RPBE's error is mostly that of NH₃ and two alkanes, which it binds too weakly or not at all. In rev-vdW-DF2, 7 differences between them of over 0.2 eV (0.61 on average) were 25% off, and 100% had the right sign. So rev-vdW-DF2 missed our pass mark (0.2 eV and 25%, with differences under 50% off and 85% right in sign). Trends between faces are barely tested. No measured case had a halogen, a precursor or a large ligand, or was on Mo or a compound. In all 26 whole reactions that were checked against tabulated enthalpies (of metal halides, carbonyls and RuO₄), all four methods put the way from the gaseous precursor to the film too far uphill, by a mean 1.6 to 1.9 eV a molecule (47% to 57% of the mean size). Their spread doesn't show this error, and how it's shared among the steps is unknown."], "members": [{"member": "Rh(100)", "rev-vdW-DF2": -0.21, "r²SCAN+rVV10": -0.35, "optB88-vdW": -0.06, "RPBE": 0.24}, {"member": "Rh(211)", "rev-vdW-DF2": -0.34, "r²SCAN+rVV10": -0.42, "optB88-vdW": -0.29, "RPBE": -0.29}], "agreement": {"margin": 0.05, "all methods but RPBE": {"on_each_member's_sign": {"agree": 2, "disagree": 0}, "on_each_pair's_order": {"agree": 1, "disagree": 0}}, "all methods": {"on_each_member's_sign": {"agree": 1, "disagree": 1}, "on_each_pair's_order": {"agree": 1, "disagree": 0}}, "r²SCAN+rVV10 against rev-vdW-DF2": {"on_each_member's_sign": {"agree": 2, "disagree": 0}, "on_each_pair's_order": {"agree": 1, "disagree": 0}, "mean_difference": -0.11, "mean_absolute_difference_as_percent_of_the_mean_size": 40.0, "mean_absolute_difference_in_changes_between_members_as_percent_of_their_mean_size": 46.2}, "optB88-vdW against rev-vdW-DF2": {"on_each_member's_sign": {"agree": 2, "disagree": 0}, "on_each_pair's_order": {"agree": 1, "disagree": 0}, "mean_difference": 0.1, "mean_absolute_difference_as_percent_of_the_mean_size": 36.4, "mean_absolute_difference_in_changes_between_members_as_percent_of_their_mean_size": 76.9}, "RPBE against rev-vdW-DF2": {"on_each_member's_sign": {"agree": 1, "disagree": 1}, "on_each_pair's_order": {"agree": 1, "disagree": 0}, "mean_difference": 0.25, "mean_absolute_difference_as_percent_of_the_mean_size": 90.9, "mean_absolute_difference_in_changes_between_members_as_percent_of_their_mean_size": 307.7}}}, {"quantity": "the barrier, as the rise from the reactants to the highest of them, the top and the products, in eV", "methods_and_checks": ["Plane-wave PAW DFT. rev-vdW-DF2 made the structures and vibrations, from starts that learned potentials proposed, and r²SCAN+rVV10, optB88-vdW and RPBE are single points on those structures. optB88-vdW is close kin to rev-vdW-DF2, so their agreement shows little, and RPBE has no dispersion, so it binds large fragments too weakly. A star marks what is adsorbed. Each fragment is alone in its cell on a clean face, where a film that grows is crowded and rough. Energies are electronic, with no zero-point energy unless they say so. Against 15 barriers of small molecules on Ru, Rh, Ir and NiAl, derived from measurements (three are those of functionals that match molecular beams, one of them RPBE), the mean absolute error was 0.41 eV (46% of the mean size) in rev-vdW-DF2, 0.50 (55%) in r²SCAN+rVV10, 0.35 (39%) in optB88-vdW and 0.16 (18%) in RPBE. On average rev-vdW-DF2 put the 7 from the gas 0.56 eV (77%) too low, the 5 splittings on the surface 0.29 eV (31%) too low and the 3 recombinations 0.28 eV (22%) too high. In rev-vdW-DF2, 29 differences between them of over 0.2 eV (0.87 on average) were 58% off, and 86% had the right sign. So rev-vdW-DF2 missed our pass mark (0.2 eV and 25%, with differences under 50% off and 85% right in sign). RPBE met it. Trends between faces are barely tested. No measured case had a halogen, a precursor or a large ligand, or was on Mo or a silicide. In all 26 whole reactions that were checked against tabulated enthalpies (of metal halides, carbonyls and RuO₄), all four methods put the way from the gaseous precursor to the film too far uphill, by a mean 1.6 to 1.9 eV a molecule (47% to 57% of the mean size). Their spread doesn't show this error, and how it's shared among the steps is unknown."], "members": [{"member": "Rh(100)", "rev-vdW-DF2": 0.74, "r²SCAN+rVV10": 0.77, "optB88-vdW": 0.85, "RPBE": 1.11}, {"member": "Rh(211)", "rev-vdW-DF2": 1.23, "r²SCAN+rVV10": 1.27, "optB88-vdW": 1.3, "RPBE": 1.38}], "agreement": {"margin": 0.05, "all methods but RPBE": {"on_each_member's_sign": {"agree": 2, "disagree": 0}, "on_each_pair's_order": {"agree": 1, "disagree": 0}}, "all methods": {"on_each_member's_sign": {"agree": 2, "disagree": 0}, "on_each_pair's_order": {"agree": 1, "disagree": 0}}, "r²SCAN+rVV10 against rev-vdW-DF2": {"on_each_member's_sign": {"agree": 2, "disagree": 0}, "on_each_pair's_order": {"agree": 1, "disagree": 0}, "mean_difference": 0.035, "mean_absolute_difference_as_percent_of_the_mean_size": 3.6, "mean_absolute_difference_in_changes_between_members_as_percent_of_their_mean_size": 2.0}, "optB88-vdW against rev-vdW-DF2": {"on_each_member's_sign": {"agree": 2, "disagree": 0}, "on_each_pair's_order": {"agree": 1, "disagree": 0}, "mean_difference": 0.09, "mean_absolute_difference_as_percent_of_the_mean_size": 9.1, "mean_absolute_difference_in_changes_between_members_as_percent_of_their_mean_size": 8.2}, "RPBE against rev-vdW-DF2": {"on_each_member's_sign": {"agree": 2, "disagree": 0}, "on_each_pair's_order": {"agree": 1, "disagree": 0}, "mean_difference": 0.26, "mean_absolute_difference_as_percent_of_the_mean_size": 26.4, "mean_absolute_difference_in_changes_between_members_as_percent_of_their_mean_size": 44.9}}}]}